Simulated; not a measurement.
{"formula": "Ta2V4Ge3N3", "space_group": "C2/c", "property": "orbital make-up of the electronic states", "method": {"name": "r²SCAN, with Löwdin's projections of the states", "program": "our DFT code", "known_error": "In our tests on 61 crystals, our DFT code and VASP agreed within 0.05 eV on a centre and 1 point on a share nine times in ten, but another choice of orbitals often changes a share by 10 to 60% of itself, and typically moves a centre by 0.1 eV, or by 0.3 for an early metal's d and 0.7 for a metal's p."}, "notes": ["Our DFT code projects the states on free atoms' orbitals, made orthogonal by Löwdin's method, and our own script averages over energy, so counts and shares are approximate.", "A shell's centre is the mean energy of the middle 80% of its filled states, over all its element's atoms, and its marks are the means around their 10% and 90% points. Its count includes its share of the bonds, so a formally empty shell has one too.", "What a shell has below the lowest energy that is counted, as in the 2s bands of N, O and F, is left out, so its count can be short.", "Energies are from the Fermi level, and states are counted down to −12 eV, or −17 for Ge 4s. A shell may have gaps between its marks, so its centre is a mean and needn't be a level. Weight in a distant band can pull a mark far out, and the centre too.", "Densities of states are of both spins, and are converged to about 5%, except beside narrow peaks and in dips. Those at the Fermi level are averaged over about 0.1 eV, so beside a steep edge they take in its tail.", "The rest of the states lies in shells that aren't named, such as most elements' outer s, or in no orbital, as between the atoms. Most metals' empty p shells aren't projected on, so their neighbours' counts and shares take in part of that weight.", "These states are calculated without spin–orbit coupling, which would split Ta 5d.", "The remaining notes are on the crystal's structure and ground state.", "r²SCAN can give a metal moments that are too large, or that the real one lacks, and can choose the wrong order."], "structure": {"cell": {"a": 9.215, "b": 5.317, "c": 12.575, "beta": 104.28}, "sites": [["Ta", "8f", 0.0514, 0.0847, 0.9001], ["V", "8f", 0.1114, 0.419, 0.0841], ["V", "8f", 0.2209, 0.4144, 0.4164], ["Ge", "4e", 0, 0.547, 0.25], ["Ge", "8f", 0.1843, 0.1011, 0.2496], ["N", "4c", 0.25, 0.25, 0], ["N", "8f", 0.0822, 0.2473, 0.5]], "relaxed_in": "r²SCAN", "starting_structure": "a calculated one from the Open Quantum Materials Database"}, "values": {"filled_shells": {"Ta 5d": {"electrons_per_atom": 3.7, "centre_eV": -3.99, "lower_mark_eV": -7.9, "upper_mark_eV": -0.7}, "V 3d": {"electrons_per_atom": 3.8, "centre_eV": -2.64, "lower_mark_eV": -6.9, "upper_mark_eV": -0.5}, "Ge 4s": {"electrons_per_atom": 1.4, "centre_eV": -9.47, "lower_mark_eV": -12.0, "upper_mark_eV": -5.2}, "Ge 4p": {"electrons_per_atom": 2.9, "centre_eV": -4.01, "lower_mark_eV": -8.3, "upper_mark_eV": -1.4}, "N 2p": {"electrons_per_atom": 4.1, "centre_eV": -6.69, "lower_mark_eV": -7.9, "upper_mark_eV": -4.8}}, "states_at_the_fermi_level_per_eV_per_atom": 0.51, "mean_states_per_eV_per_atom_in_ranges_from_the_fermi_level": {"−1.5 to 0 eV": 0.51, "−0.3 to 0 eV": 0.44, "0 to 0.3 eV": 0.57, "0 to 1.5 eV": 0.75}, "shares_at_the_fermi_level_percent": {"V 3d": 63, "Ta 5d": 21, "Ge 4p": 9, "N 2p": 4, "Ge 4s": 1, "the rest": 3}, "states_at_the_fermi_level_per_eV_per_atom_of_its_element": {"Ta 5d": 0.63, "V 3d": 0.97, "Ge 4s": 0.021, "Ge 4p": 0.18, "N 2p": 0.077}}, "ground_state": {"method": "r²SCAN", "program": "our DFT code", "energy_above_hull_meV_per_atom": 118, "magnetic_order": "antiferromagnetic"}, "notes_on_the_results": {"notes": ["Within 1.5 eV of the Fermi level the density of states, per eV and atom and averaged over about 0.1 eV, is highest (0.97) at +1.40 eV. Within 1.5 eV of the Fermi level it is lowest (0.31) at the lower end of that range."]}, "run_times": {"this_property": ["Our DFT code, r²SCAN single point with density of states (24 atoms, 8×8×8 k-mesh, 15×15×15 k-mesh for the density of states, spin-polarised): 35 min on 16 vCPUs (Intel Xeon)."]}}